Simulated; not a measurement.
{"formula": "Mo2Ru6B", "space_group": "Fm-3m", "property": "Mössbauer parameters", "of": {"nucleus": "99Ru"}, "method": {"name": "r²SCAN", "program": "dft", "known_error": "In our tests its isomer shifts missed 11 measured ones by 0.06 mm/s on average, of a range of 1.9."}, "notes": ["The parameters are for atoms at rest. Velocities are for the γ ray of 89.4 keV. The coupling is eQVzz, for the excited level's tabulated quadrupole moment Q of +231 mb (Stone, IAEA, INDC(NDS)-0833, 2021).", "The isomer shift is against Ru metal, from the density at the nucleus by a straight line that is fitted to the measured shifts of 11 sites. Four of those are complex ions, which we calculated in salts of our own choice. We haven't compared this nucleus's calculated couplings with measured ones."], "structure": {"cell": {"a": 7.822}, "sites": [["Mo", "8c", 0.25, 0.25, 0.25], ["Ru", "24e", 0.26, 0, 0], ["B", "4a", 0, 0, 0]], "relaxed_in": "r²SCAN", "starting_structure": "a calculated one from the Alexandria database"}, "values": {"sites": {"Ru": {"isomer_shift_mm_per_s": -0.01, "quadrupole_coupling_mm_per_s": -0.43, "Vzz_1e21_V_per_m2": -5.5, "asymmetry": 0, "Vzz_axis": "along ⟨100⟩ (towards a neighbouring B)"}}}, "ground_state": {"method": "r²SCAN", "program": "dft", "energy_above_hull_meV_per_atom": 59, "magnetic_order": "none"}, "notes_on_the_results": {"notes": ["By Löwdin's projections, Ru's d orbitals hold 7.22 electrons, and dxy + dx²−y² − (dxz + dyz)/2 − dz² is +0.01, with z along the axis of Vzz. These counts move charge from anions to cations, so they compare only between sites with like neighbours, and to about 0.03 electron. A positive imbalance makes Vzz more positive, but uneven p orbitals, which aren't counted, often outweigh it."]}, "run_times": {"this_property": ["r²SCAN single point with electric field gradients, 2 runs (9 atoms): 22 s (12×12×12 k-mesh) and 29 s (15×15×15 k-mesh) on 4 vCPUs (Intel Xeon).", "r²SCAN single point (9 atoms, 9×9×9 k-mesh): 13 s on 4 vCPUs (Intel Xeon).", "Together these used 4.3 vCPU-minutes."]}}